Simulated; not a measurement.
{"formula": "Ca2InBiSb", "space_group": "P2_1/m", "property": "relaxed structure and formation energy", "method": {"name": "r²SCAN+rVV10", "program": "dft"}, "notes": ["A learned potential took the relaxation's first steps, and DFT finished it. No distortion of lower symmetry was looked for, except any that an order of spins or orbitals brings, so the crystal may be unstable against one.", "The values with spin–orbit coupling rest on a further run, with no atom moved. All the others leave it out.", "The hull is built from a list of measured and predicted phases of these elements, in the same method. Most of those were relaxed by a learned potential and then loosely by DFT, which in a few left the potential's cell as it was.", "Without spin–orbit coupling, which lowers free atoms of Tl, Pb, Bi and Po, the cohesive energy is too high.", "The states at the Fermi level are averaged over about 0.1 eV.", "A label such as Ca1 counts that element's sites, in the structure's order.", "Our list of phases has no other structure of this formula, so none was compared."], "structure": {"cell": {"a": 8.662, "b": 4.512, "c": 8.73, "beta": 116.11}, "sites": [["Ca", "2e", 0.037, 0.25, 0.3213], ["Ca", "2e", 0.5726, 0.25, 0.7089], ["In", "2e", 0.6152, 0.25, 0.0837], ["Bi", "2e", 0.1488, 0.25, 0.9937], ["Sb", "2e", 0.7237, 0.25, 0.4408]], "relaxed_in": "r²SCAN+rVV10", "before_relaxation": {"source": "a calculated one from the Alexandria database", "space_group": "P2_1/m", "cell": {"a": 8.652, "b": 4.617, "c": 8.843, "beta": 116.19}, "sites": [["Ca", "2e", 0.0384, 0.25, 0.3235], ["Ca", "2e", 0.5711, 0.25, 0.7084], ["In", "2e", 0.6122, 0.25, 0.0846], ["Bi", "2e", 0.1464, 0.25, 0.9935], ["Sb", "2e", 0.7248, 0.25, 0.4435]]}}, "values": {"formation_energy_eV_per_atom": -0.837, "energy_above_hull_meV_per_atom": 32, "cohesive_energy_eV_per_atom": 3.32, "band_gap_eV": 0.0, "states_at_fermi_level_per_eV_per_atom": 0.18, "unenhanced_sommerfeld_coefficient_mJ_per_K2_per_mol_of_atoms": 0.41, "density_g_per_cm3": 5.7, "volume_Å3_per_atom": 30.64, "magnetic_order": "none", "formation_energy_with_spin_orbit_eV_per_atom": -0.833, "band_gap_with_spin_orbit_eV": 0.0, "states_at_fermi_level_with_spin_orbit_per_eV_per_atom": 0.17, "dimensions_of_bonding": 3, "is_polar": false, "nearest_neighbours_Å": {"In–Sb": 2.83, "Ca–In": 3.13, "Ca–Sb": 3.14, "In–Bi": 3.31}, "neighbours": {"Ca1": "3 Sb (2 at 3.15 and 1 at 3.31 Å), 1 In at 3.31 Å and 3 Bi (2 at 3.37 and 1 at 3.40 Å)", "Ca2": "3 In (1 at 3.13 and 2 at 3.69 Å), 3 Sb (1 at 3.14 and 2 at 3.23 Å) and 2 Bi at 3.48 Å", "In": "1 Sb at 2.83 Å, 2 In at 2.94 Å, 4 Ca (1 at 3.13, 1 at 3.31 and 2 at 3.69 Å) and 3 Bi (2 at 3.31 and 1 at 3.76 Å)", "Bi": "3 In (2 at 3.31 and 1 at 3.76 Å), 5 Ca (2 at 3.37, 1 at 3.40 and 2 at 3.48 Å) and 2 Bi at 3.46 Å", "Sb": "1 In at 2.83 Å and 6 Ca at 3.14 to 3.31 Å"}, "shortest_distances_of_other_pairs_Å": {"Ca–Ca": 3.99}, "lowest_mixture_of_other_formulas": [{"formula": "Ca5In2Bi6", "space_group": "Pbam", "share_of_atoms": 0.433, "formation_energy_eV_per_atom": -0.781, "structure_is_by_analogy": true}, {"formula": "CaInSb", "space_group": "Cmcm", "share_of_atoms": 0.3, "formation_energy_eV_per_atom": -0.79, "structure_is_from": "Alexandria"}, {"formula": "Ca11InSb9", "space_group": "Iba2", "share_of_atoms": 0.233, "formation_energy_eV_per_atom": -1.172, "structure_is_from": "the Materials Project"}, {"formula": "CaIn2", "space_group": "P6_3/mmc", "share_of_atoms": 0.033, "formation_energy_eV_per_atom": -0.596, "structure_is_from": "the Materials Project"}], "energy_above_that_mixture_meV_per_atom": 32}, "notes_on_the_results": {"notes": ["The formation energy is relative to fcc Ca, fcc In, rhombohedral Bi and rhombohedral Sb.", "No moments survive from a start with parallel spins."], "on_the_method": {"known_error": "On compounds with a large volume per atom in our tests, it missed measured formation enthalpies by 0.06 eV per atom and volumes by 1.7% on average. Its competing phases and elements may have used any of our builds. Put on one zero, their energies agreed within 0.13 meV per atom in nine of ten, but about one magnetic run in fifty ended in another state."}}, "run_times": {"relaxation_and_ground_state": ["The learned potential PET-MAD, first guess at the structure, which DFT may not use (10 atoms): 16 s on 4 vCPUs (AMD EPYC).", "r²SCAN+rVV10 single point, 2 runs (10 atoms): 17 s (112 k-points, light settings) and 18 s (32 k-points, spin-polarised) on 4 vCPUs (AMD EPYC).", "r²SCAN+rVV10 single point, 2 runs (10 atoms): 10 s (112 k-points, spin-polarised, light settings) and 12 s (288 k-points) on 16 vCPUs (AMD EPYC).", "r²SCAN+rVV10 relaxation, 2 runs (10 atoms): 22 s (120 k-points, 7 steps) and 25 s (288 k-points, 5 steps) on 16 vCPUs (AMD EPYC).", "r²SCAN+rVV10 single point with band energies (10 atoms, 144 k-points, bands at 213 k-points): 19 s on 16 vCPUs (AMD EPYC).", "r²SCAN+rVV10 single point with density of states (10 atoms, 64 k-points, 512-point k-mesh for the density of states): 18 s on 16 vCPUs (AMD EPYC).", "r²SCAN+rVV10+SOC single point with density of states (10 atoms, 64 k-points, 512-point k-mesh for the density of states): 43 s on 16 vCPUs (AMD EPYC).", "Together these used 43 vCPU-minutes."]}}